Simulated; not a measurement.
{"formula": "Ge3N4", "space_group": "Fd-3m", "property": "point defect", "of": {"defect": "N on Ge's site", "site": ["Ge", "8a", 0.125, 0.125, 0.125]}, "method": {"name": "DD-RSH-CAM supercell at one k-point, with the atoms held where r²SCAN left them after a search in PBEsol, and corrected for its size", "program": "VASP 6.6.1, with our DFT code for the band gap and the permittivities, and pydefect 0.10.1 for the correction", "known_error": "This sort of defect wasn't checked systematically, but donors' levels deeper than 0.1 eV were 0.4 eV from measured ones on average, and anion vacancies' 0.2 eV."}, "notes": ["Only the nearest neighbours are listed, so longer bonds may be left out.", "The remaining notes are on the crystal's structure and ground state.", "The gap in r²SCAN is typically 20 to 30% too narrow, by our tests."], "caution": "Some of these results are doubtful; see the notes after them.", "structure": {"origin_choice": 2, "cell": {"a": 8.215}, "sites": [["Ge", "8a", 0.125, 0.125, 0.125], ["Ge", "16d", 0.5, 0.5, 0.5], ["N", "32e", 0.2581, 0.2581, 0.2581]], "relaxed_in": "r²SCAN", "starting_structure": "a calculated one from the Materials Project"}, "values": {"host_band_gap_eV": 3.83, "stable_charges": [1, -1, -2], "further_charges_may_be_stable": true, "transition_levels": [{"charges": "+1/-1", "above_valence_band_eV": 2.2, "below_conduction_band_eV": 1.63}, {"charges": "-1/-2", "above_valence_band_eV": 3.74, "below_conduction_band_eV": 0.09}]}, "ground_state": {"method": "r²SCAN", "program": "our DFT code", "energy_above_hull_meV_per_atom": 108, "magnetic_order": "none"}, "notes_on_the_results": {"notes": ["Charges from +1 to −3 were calculated, in a supercell of 84 atoms whose images lie 10.1 Å apart. There, at one mean-value k-point, away from Γ, VASP relaxed 16 defect structures with PBEsol, and then, with r²SCAN, the best at each charge that the defect held. A relaxation stops, often at its first step in the second functional, once it is predicted to gain under 4 meV more in the first or 8 meV in the second, and that gain is counted. One that runs out of steps may have up to 50 meV left. The size correction (after Kumagai and Oba) uses a static permittivity of 14.8. Of two sites it is on the one that is lowest at a charge of +1, by 0.11 eV in PBEsol. Its other charges were started only there, and on another site its levels may differ.", "VASP then ran DD-RSH-CAM on five of the defect's structures and on the perfect cell, with the atoms held. Those are the states that were stable in r²SCAN or might become so, and the hybrid hasn't tested any other charge. The valence-band top is the perfect cell's highest level, moved by r²SCAN's step from its k-point to the true top, and the gap of 3.8 eV is DD-RSH-CAM's by our DFT code. DD-RSH-CAM's share of exact exchange falls from 100% at short range to 16% at long range, which is the inverse of the crystal's electronic permittivity, and is half way between at 0.3 Å.", "As the Fermi level rises through the gap, the defect's charge seems to go from +1 to −1, then −2. (+1/−1) lies 2.20 eV above the valence-band top and 1.63 eV below the conduction-band bottom. It takes more than one electron at once (negative U), and there the charge 0 lies 0.29 eV higher. (−1/−2) lies 3.74 eV above the valence-band top and 0.09 eV below the conduction-band bottom.", "Counting from the valence-band top, the study from r²SCAN's energies, in HSE06's gap of 3.4 eV, has (+1/−1) at 1.97 eV. That puts (+1/−1) 1.47 eV below HSE06's conduction-band bottom.", "At a charge of +1, it has 2 N at 1.18 Å, where Ge had 4 N at 1.89 Å (of which 2 N are now 2.55 Å away), and lies 0.8 Å off the site. At a charge of −1, it has 1 N at 1.17 Å, where Ge had 4 N at 1.89 Å (of which 3 N are now 2.25 to 2.28 Å away), and lies 0.5 Å off the site. At a charge of −2, with one unpaired electron and 67% of the atoms' spin on one N, it has 2 N at 1.46 Å, where Ge had 4 N at 1.89 Å (of which 2 N are now 2.32 to 3.05 Å away), and lies 1.1 Å off the site.", "At a charge of −1, DD-RSH-CAM leaves a force of 2.9 eV/Å, net of any in the perfect cell, on an atom, so that state might gain up to some tenths of an eV by relaxing.", "That near the conduction-band bottom, and at so high a charge, (−1/−2) may not lie in the gap at all, given the error of the correction for the cell's size.", "The study in r²SCAN has these doubts, which the hybrid hasn't tested. A separate search, for the crystal's doping limits, found this defect lower, with a formation energy at the valence-band top of 3.67 eV at a charge of +3, 4.33 eV at +2, 8.99 eV at −1 and 12.10 eV at −2, though perhaps on another site. So a stable charge or a level may be missing or wrong here.", "The remaining notes are on the crystal's structure and ground state.", "The crystal lies 108 meV per atom above another structure of this formula, one from the Materials Project in space group P31c."]}, "run_times": {"this_property": ["Our DFT code, r²SCAN DFPT permittivity and Born charges with their ground state (14 atoms, 5×5×5 k-mesh, further k-points of its own for the field's response): 10 s on 16 vCPUs (AMD EPYC).", "Our DFT code, RPA@r²SCAN dielectric matrix at one q-point with its ground state (14 atoms, 4 k-points, 1,244 empty bands, 150 eV screening cutoff): 7 s on 16 vCPUs (AMD EPYC).", "Our DFT code, DD-RSH-CAM single point (14 atoms, 4×4×4 k-mesh): 9 s on 16 vCPUs (AMD EPYC).", "Our DFT code, DD-RSH-CAM's screened stand-in single point with band energies (14 atoms, 4×4×4 k-mesh, bands at 1 k-point): 22 s on 16 vCPUs (AMD EPYC).", "Our DFT code, r²SCAN single point (14 atoms, 4×4×4 k-mesh): 5 s on 4 vCPUs (AMD EPYC).", "Our DFT code, HSE06 single point with band energies (14 atoms, 4×4×4 k-mesh, bands at 1 k-point): 16 s on 16 vCPUs (AMD EPYC).", "Our DFT code, r²SCAN single point with band energies (14 atoms, 5×5×5 k-mesh, bands at 4 k-points): 6 s on 4 vCPUs (AMD EPYC).", "Our DFT code, r²SCAN DFPT Γ-point phonons, permittivity and Born charges with their ground state (14 atoms, 5×5×5 k-mesh, further k-points of its own for the field's response): 42 s on 4 vCPUs (AMD EPYC 9R45).", "pydefect, finite-size charge corrections, 21 runs: 2 to 3 s each on 4 vCPUs, summing to 50 s.", "Its runs, timed or not, include those on the perfect crystal, and the semilocal search for the defect's structures."]}}